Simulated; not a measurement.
{"material": "amorphous SiO₂/largely crystalline HfO₂ with an oxide layer of 75% Na and 25% In", "family": "dipole layers between amorphous silica and largely crystalline hafnia", "design": {"dopant": "In", "codopant": "Na", "share": 75}, "added_cations_1e14_per_cm2": {"In": 1.81, "Na": 5.44}, "method": "Learned potentials made this structure. NEP89 quenched the two films, and PET-MAD relaxed them, and then, with every mass set to 25 u, melted the middle of the stack at 5000 K, held it at 3200 K for 4.5 ps, cooled it to 1400 K in 9 ps and then to 100 K, and relaxed it. r²SCAN at 500 eV (PAW, Γ point, dipole correction) then relaxed it for up to 12 steps, towards 0.12 eV/Å. Atoms tagged 0 stayed where the potentials put them, and those tagged 2 moved as one body. The undoped stacks' and crystalline oxides' values were calculated beforehand in the DFT code, with the same PAW files. A threshold shift is the vacuum step of a blank, which is the same stack with a layer of HfO₂, less this stack's.", "check_against_measurements": "This method missed its check: for six elements, differences between mean shifts were 0.32 V off, where 0.25 was allowed and predicting no change gives 0.44. That supports a large change's direction, and not its size. The other quantities are unchecked. No measured shift was compared for In. No measured shift was compared for Na.", "limits": "There is no silicon channel, gate metal or fixed charge, and the layer was put at the interface by hand. The potentials have no explicit long-range electrostatics. PET-MAD's energies favour large dipoles more than r²SCAN's do, so it probably exaggerates differences between layers. The slab's free faces can set its gap. The melt's height is fixed by an assumed volume for each oxide, which the added thickness mostly repeats.", "note": "This is one small glass. Its step scatters from glass to glass by 0.6 to 1.2 V, depending on the layer, so only the mean of many is a prediction. A state's shares are as the DFT code divides it among the atoms, and another division would give other shares.", "zero_of_the_shifts": "The blank only adds HfO₂ to HfO₂, which should shift nothing, yet its vacuum step lies 0.26 ± 0.05 V from that of the stack with no layer, for an unknown cause. So the zero of these shifts is unsure by about that much, and those from the blank were mostly more negative than the measured ones.", "threshold_shift_of_all_cells_V": {"mean": -1.382, "standard_error": 0.087, "cells": 126, "mean_from_the_stack_with_no_layer": -1.115}, "r2SCAN": {"vacuum_step_hafnia_less_silica_eV": -1.044, "slab_gap_eV": 3.017, "highest_filled_state_shares": {"O": 0.93, "Si": 0.05, "Hf": 0.0, "Na": 0.02, "In": 0.0}, "lowest_empty_state_shares": {"O": 0.54, "Si": 0.06, "Hf": 0.07, "Na": 0.06, "In": 0.28}, "threshold_shift_V": 0.277, "largest_force_left_eV_per_angstrom": 0.065, "dopants": {"In": {"effective_coordination_number": 4.32, "oxygen_bond_angstrom": 2.118, "share_of_its_oxygens_on_Si": 0.56, "share_of_its_oxygens_on_Hf": 0.56}, "Na": {"effective_coordination_number": 3.97, "oxygen_bond_angstrom": 2.376, "share_of_its_oxygens_on_Si": 0.64, "share_of_its_oxygens_on_Hf": 0.44}}, "Si_O_Si_bridges": 42, "oxygens_on_one_Si": 12, "O_O_bonds": 0}, "structure_from_the_learned_potentials": {"cell_angstrom": [10.5, 10.5, 29.0], "elements": "O Si Si O O Si Si O O Si O O O O O O Si Si O O O O O Si O O O O O Si O O Si Si Si O O O O O Si O Si O O Si O Si O O O O O O Si Si Si O Si O Si O O O O O Si Si Si O O O O O Hf O O O O O Hf O Hf O Hf O O O O Hf O O O O O Hf O Hf Hf O Hf O O Hf Hf O O O O Hf O O Hf O O Hf Hf O Hf Hf O Hf Hf O O O Hf O O O O Hf O Hf O O Hf Hf O O O O O O O Na Na In O O O Na In Na Na O O Na", "tags": "10001001011011011111001100001111101001110010110010011001110010110010011122221221212122121122222112222121121211221221121211111121211221122211111111111111111111", "positions_angstrom": [[1.76, 3.06, 11.33], [0.858, 0.258, 6.864], [0.683, 7.931, 6.516], [0.767, 7.976, 8.146], [8.894, 2.564, 13.552], [5.648, 7.048, 6.77], [1.409, 3.101, 6.929], [5.883, 5.7, 15.214], [6.904, 7.275, 5.718], [4.528, 9.495, 15.238], [0.51, 9.237, 12.395], [8.52, 2.298, 8.391], [3.788, 2.251, 12.684], [5.432, 0.319, 11.757], [2.857, 6.079, 8.236], [2.908, 7.633, 12.533], [3.887, 6.348, 12.2], [3.927, 0.955, 11.69], [8.954, 7.632, 11.796], [2.049, 8.804, 10.314], [10.346, 3.455, 6.671], [1.143, 9.414, 5.982], [5.936, 9.026, 14.512], [9.533, 9.052, 11.556], [4.306, 6.373, 6.115], [8.108, 4.556, 7.17], [7.948, 8.412, 7.803], [8.141, 2.042, 5.918], [8.227, 10.159, 11.792], [7.93, 2.818, 9.839], [9.692, 5.033, 13.092], [4.2, 6.356, 10.596], [6.549, 5.711, 13.75], [8.178, 8.204, 6.182], [6.876, 0.096, 11.012], [1.36, 10.481, 8.387], [1.685, 6.778, 5.988], [3.484, 1.508, 10.164], [6.514, 9.474, 9.839], [5.45, 6.482, 12.786], [8.206, 0.493, 6.472], [6.148, 6.028, 7.919], [8.625, 3.832, 12.635], [6.993, 0.261, 7.567], [3.297, 4.907, 12.762], [2.07, 8.932, 11.94], [1.627, 2.932, 8.516], [8.802, 3.104, 6.995], [10.012, 9.457, 10.021], [5.395, 8.51, 7.5], [6.852, 3.969, 9.421], [8.826, 3.421, 11.048], [8.35, 8.164, 16.482], [9.749, 0.4, 6.986], [2.838, 5.842, 6.642], [2.51, 2.864, 9.899], [9.59, 6.041, 14.431], [7.961, 6.555, 14.273], [6.639, 9.308, 8.235], [1.596, 1.596, 6.296], [2.593, 3.424, 12.72], [2.412, 4.269, 6.356], [7.118, 4.46, 12.884], [7.056, 1.554, 10.322], [9.667, 7.594, 5.993], [8.064, 9.692, 5.477], [2.983, 5.603, 9.762], [0.899, 9.18, 9.237], [7.376, 5.182, 8.487], [8.319, 6.016, 9.396], [1.708, 3.081, 14.023], [3.616, 4.028, 9.656], [4.493, 6.538, 21.712], [4.163, 8.287, 23.522], [3.015, 10.038, 23.097], [6.972, 4.788, 23.476], [8.715, 3.37, 18.214], [9.416, 8.291, 23.52], [7.015, 10.041, 21.517], [4.733, 8.384, 16.4], [0.351, 1.288, 21.99], [8.31, 8.33, 19.61], [5.608, 4.787, 21.998], [8.386, 1.424, 19.691], [3.018, 3.037, 23.094], [1.72, 4.793, 23.473], [6.066, 2.728, 17.609], [7.021, 6.532, 21.515], [3.055, 7.044, 17.593], [7.398, 10.145, 19.442], [4.491, 3.038, 21.704], [4.489, 10.04, 21.712], [9.742, 6.541, 21.707], [1.718, 1.288, 23.463], [9.416, 4.793, 23.523], [1.785, 9.794, 19.313], [3.39, 2.307, 18.331], [8.271, 6.538, 23.1], [5.606, 1.29, 22.001], [9.414, 1.284, 23.518], [8.269, 3.039, 23.105], [6.117, 9.961, 17.928], [1.765, 3.042, 21.51], [2.06, 3.244, 19.352], [6.568, 7.547, 15.907], [7.021, 3.038, 21.518], [3.481, 10.148, 18.313], [9.741, 3.042, 21.714], [0.837, 1.208, 19.618], [9.837, 1.601, 18.169], [9.735, 10.038, 21.702], [6.974, 8.288, 23.468], [10.048, 4.857, 17.814], [1.765, 10.035, 21.509], [1.77, 6.537, 21.51], [7.013, 2.944, 19.334], [7.081, 6.638, 19.454], [4.16, 1.292, 23.522], [4.508, 8.368, 18.399], [3.018, 6.537, 23.098], [0.513, 4.875, 19.756], [4.868, 1.141, 17.716], [1.951, 6.542, 19.301], [3.046, 8.199, 19.841], [2.952, 9.175, 14.849], [9.033, 10.21, 18.075], [0.356, 4.792, 21.995], [9.722, 4.888, 15.683], [1.722, 8.29, 23.467], [0.585, 6.622, 17.623], [0.489, 8.236, 19.838], [8.269, 10.037, 23.099], [6.972, 1.292, 23.477], [9.628, 8.205, 18.058], [5.992, 6.854, 17.793], [4.162, 4.784, 23.517], [0.355, 8.292, 21.992], [5.604, 8.289, 21.998], [5.821, 8.276, 19.95], [0.797, 3.21, 17.744], [6.222, 4.785, 19.811], [5.807, 1.274, 19.823], [4.56, 0.549, 15.758], [0.93, 9.256, 17.501], [8.679, 6.167, 18.4], [6.984, 7.119, 10.815], [10.05, 5.985, 10.687], [1.775, 7.863, 16.048], [2.915, 10.318, 12.25], [0.229, 7.124, 14.718], [9.96, 1.439, 16.173], [5.215, 2.492, 8.815], [10.354, 2.964, 14.919], [4.769, 4.813, 17.548], [2.509, 0.964, 14.671], [3.109, 4.914, 19.322], [1.654, 5.678, 10.551], [8.407, 10.361, 15.551]]}, "structure_after_r2SCAN": {"cell_angstrom": [10.5, 10.5, 29.0], "elements": "O Si Si O O Si Si O O Si O O O O O O Si Si O O O O O Si O O O O O Si O O Si Si Si O O O O O Si O Si O O Si O Si O O O O O O Si Si Si O Si O Si O O O O O Si Si Si O O O O O Hf O O O O O Hf O Hf O Hf O O O O Hf O O O O O Hf O Hf Hf O Hf O O Hf Hf O O O O Hf O O Hf O O Hf Hf O Hf Hf O Hf Hf O O O Hf O O O O Hf O Hf O O Hf Hf O O O O O O O Na Na In O O O Na In Na Na O O Na", "tags": "10001001011011011111001100001111101001110010110010011001110010110010011122221221212122121122222112222121121211221221121211111121211221122211111111111111111111", "positions_angstrom": [[1.663, 2.997, 11.319], [0.858, 0.258, 6.864], [0.683, 7.931, 6.516], [0.767, 7.976, 8.146], [8.839, 2.432, 13.481], [5.648, 7.048, 6.77], [1.409, 3.101, 6.929], [5.606, 5.455, 15.106], [6.904, 7.275, 5.718], [4.015, 9.359, 15.057], [0.46, 9.27, 12.384], [8.52, 2.298, 8.391], [3.658, 2.216, 12.718], [5.404, 0.356, 11.769], [2.857, 6.079, 8.236], [2.81, 7.567, 12.522], [3.749, 6.268, 12.178], [3.883, 0.947, 11.709], [8.905, 7.665, 11.804], [2.017, 8.787, 10.336], [10.346, 3.455, 6.671], [1.143, 9.414, 5.982], [5.437, 8.899, 14.358], [9.496, 9.074, 11.534], [4.306, 6.373, 6.115], [8.108, 4.556, 7.17], [7.948, 8.412, 7.803], [8.141, 2.042, 5.918], [8.19, 10.187, 11.766], [7.893, 2.788, 9.812], [9.487, 4.972, 12.986], [4.086, 6.327, 10.588], [6.344, 5.471, 13.676], [8.178, 8.204, 6.182], [6.827, 0.104, 10.996], [1.36, 10.481, 8.387], [1.685, 6.778, 5.988], [3.445, 1.49, 10.186], [6.478, 9.47, 9.836], [5.318, 6.333, 12.729], [8.206, 0.493, 6.472], [6.148, 6.028, 7.919], [8.513, 3.697, 12.59], [6.993, 0.261, 7.567], [3.127, 4.854, 12.773], [2.015, 8.904, 11.968], [1.627, 2.932, 8.516], [8.802, 3.104, 6.995], [9.995, 9.459, 10.002], [5.395, 8.51, 7.5], [6.852, 3.969, 9.421], [8.799, 3.334, 11.018], [7.788, 8.056, 16.305], [9.749, 0.4, 6.986], [2.838, 5.842, 6.642], [2.466, 2.842, 9.917], [9.273, 5.93, 14.324], [7.666, 6.404, 14.139], [6.639, 9.308, 8.235], [1.596, 1.596, 6.296], [2.435, 3.366, 12.74], [2.412, 4.269, 6.356], [6.957, 4.224, 12.836], [6.98, 1.541, 10.26], [9.667, 7.594, 5.993], [8.064, 9.692, 5.477], [2.912, 5.556, 9.743], [0.899, 9.18, 9.237], [7.376, 5.182, 8.487], [8.299, 6.029, 9.408], [1.504, 3.027, 14.015], [3.58, 3.999, 9.679], [3.872, 6.377, 21.53], [3.542, 8.127, 23.341], [2.393, 9.877, 22.915], [6.351, 4.627, 23.294], [8.136, 3.226, 18.075], [8.795, 8.13, 23.338], [6.393, 9.881, 21.335], [4.153, 8.195, 16.182], [-0.27, 1.127, 21.808], [7.714, 8.163, 19.44], [4.986, 4.626, 21.816], [7.765, 1.262, 19.523], [2.396, 2.877, 22.912], [1.098, 4.633, 23.291], [5.475, 2.573, 17.432], [6.399, 6.371, 21.333], [2.502, 6.849, 17.427], [6.8, 9.975, 19.269], [3.869, 2.877, 21.522], [3.868, 9.88, 21.53], [9.121, 6.381, 21.525], [1.097, 1.127, 23.281], [8.794, 4.633, 23.341], [1.207, 9.65, 19.144], [2.79, 2.129, 18.187], [7.649, 6.378, 22.918], [4.984, 1.13, 21.819], [8.792, 1.123, 23.336], [7.648, 2.878, 22.923], [5.522, 9.782, 17.75], [1.144, 2.881, 21.328], [1.457, 3.078, 19.171], [6.04, 7.395, 15.734], [6.4, 2.878, 21.336], [2.891, 9.987, 18.12], [9.12, 2.881, 21.532], [0.233, 1.07, 19.45], [9.235, 1.437, 18.017], [9.114, 9.878, 21.52], [6.353, 8.127, 23.286], [9.458, 4.728, 17.682], [1.144, 9.874, 21.328], [1.148, 6.377, 21.328], [6.412, 2.793, 19.15], [6.48, 6.483, 19.269], [3.538, 1.132, 23.34], [3.924, 8.213, 18.203], [2.396, 6.376, 22.916], [-0.099, 4.709, 19.586], [4.288, 0.982, 17.561], [1.362, 6.387, 19.144], [2.453, 8.05, 19.651], [2.431, 9.088, 14.652], [8.45, 10.052, 17.933], [-0.265, 4.632, 21.814], [9.351, 4.765, 15.553], [1.101, 8.129, 23.285], [0.008, 6.481, 17.515], [-0.108, 8.103, 19.673], [7.648, 9.877, 22.917], [6.35, 1.132, 23.296], [9.048, 8.055, 17.895], [5.42, 6.722, 17.598], [3.541, 4.623, 23.335], [-0.266, 8.131, 21.81], [4.982, 8.129, 21.816], [5.213, 8.105, 19.769], [0.23, 3.074, 17.519], [5.62, 4.632, 19.623], [5.195, 1.109, 19.633], [4.039, 0.401, 15.597], [0.37, 9.107, 17.347], [8.062, 6.032, 18.177], [6.952, 7.089, 10.871], [9.984, 5.962, 10.761], [1.311, 7.783, 15.922], [2.908, 10.27, 12.255], [-0.149, 7.051, 14.626], [9.45, 1.247, 16.048], [5.167, 2.509, 8.857], [10.155, 2.826, 14.996], [4.162, 4.664, 17.351], [2.1, 0.801, 14.363], [2.494, 4.746, 19.164], [1.561, 5.581, 10.491], [7.935, 10.2, 15.253]]}, "run_times": ["melt and quench of 2 cells with the learned potential PET-MAD, 64 runs (158 atoms): 2,750 to 7,012 s each on 4 vCPUs (AMD EPYC, Intel Xeon).", "r²SCAN relaxation, 126 runs (158 atoms): 117 to 786 s each on 16 vCPUs (AMD EPYC, Intel Xeon).", "HSE06 single point, 4 runs (158 atoms): 365 to 646 s each on 16 vCPUs (AMD EPYC)."]}